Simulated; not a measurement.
{"formula": "GdIn3", "space_group": "Pm-3m", "property": "relaxed structure and formation energy", "method": {"name": "r²SCAN", "program": "dft", "known_error": "On alloys and other crystals with few anions or none in our tests, it missed measured formation enthalpies by 0.05 eV per atom and volumes by 1.5% on average. Its competing phases and elements may have used one too. Put on one zero, their energies agreed within 0.13 meV per atom in nine of ten, but about one magnetic run in fifty ended in another state."}, "notes": ["A learned potential took the relaxation's first steps, and DFT finished it. No distortion of lower symmetry was looked for, except any that an order of spins or orbitals brings, so the crystal may be unstable against one.", "The hull is built from a list of measured and predicted phases of these elements, in the same method. Most of those were relaxed by a learned potential and then loosely by DFT, which in a few left the potential's cell as it was.", "The states at the Fermi level are averaged over about 0.1 eV.", "The formation energy is relative to ferromagnetic hcp Gd and tetragonal In.", "r²SCAN can choose the wrong magnetic order in a metal."], "structure": {"cell": {"a": 4.632}, "sites": [["Gd", "1a", 0, 0, 0], ["In", "3c", 0, 0.5, 0.5]], "relaxed_in": "r²SCAN", "before_relaxation": {"source": "a calculated one from the Materials Project", "space_group": "Pm-3m", "cell": {"a": 4.639}, "sites": [["Gd", "1a", 0, 0, 0], ["In", "3c", 0, 0.5, 0.5]]}}, "values": {"formation_energy_eV_per_atom": -0.528, "energy_above_hull_meV_per_atom": 0, "cohesive_energy_eV_per_atom": 3.33, "band_gap_eV": 0.0, "states_at_fermi_level_per_eV_per_atom": 0.46, "unenhanced_sommerfeld_coefficient_mJ_per_K2_per_mol_of_atoms": 1.08, "density_g_per_cm3": 8.38, "volume_Å3_per_atom": 24.84, "magnetic_order": "antiferromagnetic", "kind_of_order_is_decided_in_this_method": true, "net_moment_μB_per_formula_unit": 0.0, "dimensions_of_bonding": 3, "is_polar": false, "nearest_neighbours_Å": {"Gd–In": 3.28}, "neighbours": {"Gd": "12 In at 3.28 Å [cuboctahedron]", "In": "4 Gd at 3.28 Å and 8 In at 3.28 Å [cuboctahedron]"}, "lowest_mixture_of_other_formulas": [{"formula": "GdIn2", "space_group": "Imma", "share_of_atoms": 0.75, "formation_energy_eV_per_atom": -0.56, "structure_is_by_analogy": true}, {"formula": "In", "share_of_atoms": 0.25}], "energy_above_that_mixture_meV_per_atom": -108}, "measured": ["The measured magnetic order is antiferromagnetic, down to 2 K, by magnetic susceptibility, on a single crystal, in a C-type pattern, as reported earlier (Kumar et al., arXiv:2612.11246, 2026).", "The measured Néel temperature is 46 K, by magnetic susceptibility, on a single crystal (Kumar et al., arXiv:2612.11246, 2026).", "The measured Weiss temperature is −105.2 K, from the magnetic susceptibility, on a single crystal (Kumar et al., arXiv:2612.11246, 2026).", "The measured effective moment of the f ion is 7.99 μB, by a Curie–Weiss fit to susceptibility, on a single crystal (Kumar et al., arXiv:2612.11246, 2026).", "A real order can be non-collinear, or repeat over a longer distance than any of the few arrangements that are calculated."], "notes_on_the_results": {"notes": ["Learned potentials relaxed some other structures of this formula and put them higher, and DFT didn't calculate them. The nearest is in space group P6_3/mmc, and is estimated to lie about 75 meV per atom higher.", "The relaxed crystal is itself among the listed phases, one from the Materials Project, and the Materials Project or the COD lists a sample in its space group."]}, "run_times": {"relaxation_and_ground_state": ["r²SCAN single point, 7 runs (spin-polarised): from 5 s (4 atoms, 5×5×5 k-mesh) to 21 s (8 atoms, 432 k-points) on 4 vCPUs (AMD EPYC), summing to 69 s.", "r²SCAN relaxation (4 atoms, 500 k-points, spin-polarised, 4 steps): 10 s on 4 vCPUs (AMD EPYC).", "r²SCAN relaxation (4 atoms, 2,000 k-points, spin-polarised, 4 steps): 7 s on 16 vCPUs (AMD EPYC).", "r²SCAN single point with band energies (8 atoms, 432 k-points, bands at 128 k-points, spin-polarised): 17 s on 16 vCPUs (AMD EPYC).", "Together these used 12 vCPU-minutes."]}}